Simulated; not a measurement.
{"formula": "YIrZn", "space_group": "Cmcm", "property": "plasma frequency and Fermi velocity", "method": {"name": "r²SCAN", "program": "The DFT code and BoltzTraP2 26.3.1", "known_error": "In our tests on 28 metals, its plasma frequencies missed the measured ones by 13% in the median and were mostly too high, most of all in the magnets Fe and FeSn, at 1.7 and 2.6 times the measured."}, "notes": ["BoltzTraP2 interpolated the bands from 5769 irreducible k-points. The sums over the Fermi surface are at 300 K, without spin–orbit coupling. The plasma frequency is Drude's, unscreened. All electrons are taken to have one mean free path λ, which isn't calculated. Correlations that make electrons heavier are left out."], "caution": "The crystal's structure or ground state is in some doubt; see the notes after the results.", "structure": {"cell": {"a": 4.123, "b": 9.906, "c": 5.538}, "sites": [["Y", "4c", 0, 0.2885, 0.25], ["Ir", "4c", 0, 0.5853, 0.25], ["Zn", "4a", 0, 0, 0]], "relaxed_in": "r²SCAN", "starting_structure": "a calculated one from the Alexandria database"}, "values": {"plasma_frequency_eV": 3.82, "rms_fermi_velocity_1e5_m_per_s": 4.67, "resistivity_times_mean_free_path_1e-16_ohm_m2": 17.4, "lowest_plasma_frequency_eV": 2.93, "highest_plasma_frequency_eV": 4.46, "resistivity_times_mean_free_path_along_best_axis_1e-16_ohm_m2": 14.5, "resistivity_times_mean_free_path_along_worst_axis_1e-16_ohm_m2": 26.8}, "ground_state": {"method": "r²SCAN", "program": "dft", "energy_above_hull_meV_per_atom": 16, "magnetic_order": "none"}, "notes_on_the_results": {"notes": ["The plasma frequency is 4.46 eV along a, 3.90 along c and 2.93 along b, with a root mean square of 3.82. On their own k-mesh, these sums have 0.48 states per eV and atom at the Fermi level.", "The resistivity times λ is 14.5 × 10⁻¹⁶ Ω m² along a, 15.1 along c and 26.8 along b, with a harmonic mean of 17.4.", "The remaining notes are on the crystal's structure and ground state.", "The crystal lies 16 meV per atom above another structure of this formula, one built by analogy with a form of YRhZn, in space group Pnma."]}, "run_times": {"this_property": ["r²SCAN single point with band energies (6 atoms, 384 k-points, bands at 120 k-points): 15 s on 4 vCPUs (Intel Xeon).", "r²SCAN single point with band energies, 10 runs (6 atoms, 384 k-points): from 7 s (bands at 308 k-points) to 20 s (bands at 2,100 k-points) on 16 vCPUs (AMD EPYC), summing to 2.2 min.", "BoltzTraP2, band interpolation and Boltzmann transport, 4 runs (6 atoms, 4 bands): from 6 s (120 irreducible k-points) to 27 s (2,100 irreducible k-points) on 4 vCPUs, summing to 49 s.", "BoltzTraP2, band interpolation and Boltzmann transport (6 atoms, 4 bands, 5,769 irreducible k-points): 95 s on 32 vCPUs (AMD EPYC).", "Together these used 91 vCPU-minutes."]}}